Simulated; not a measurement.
{"formula": "Ni3(PO4)2·8H2O", "space_group": "C2/m", "property": "lattice thermal conductivity", "of": {"temperature_K": 300}, "method": {"name": "the phonons' Boltzmann equation with three-phonon, four-phonon and isotope scattering but none by spins, and wave-like tunnelling between branches, on forces from r²SCAN+U+rVV10", "program": "The DFT code, and phono3py 4.13, with our own scripts for the force constants, the four-phonon rates and the isotopes' scattering", "known_error": "In our test of r²SCAN+rVV10 near 300 K on 14 crystals of layers or chains, and none of molecules, it was typically a factor of 1.4 from the measured value, and mostly too high. None of those was a metal or a magnet, or held hydrogen. Our first tests had four-phonon rates from the quartic constants alone. With this record's method, on r²SCAN's or r²SCAN+rVV10's forces from the DFT code, 68 crystals' conductivities near 300 K lay a median of 12% above their measured values, and missed them by a factor of 1.3 on average. Most of those have no molecular ion."}, "notes": ["The conductivity is a mean over directions, for the perfect lattice as it is at 0 K, whether or not that survives to this temperature.", "The force constants were fitted to the forces in 36 randomly displaced supercells, with Born charges found by perturbation theory with PBEsol+U, on the crystal as relaxed in that, with a U of 6.2 eV on Ni.", "Across weak bonds the value is the least sure: in three layered crystals, other random supercells moved it by 11 to 24%, and the ratio of the best direction to the worst by up to 37%.", "The forces are those of the antiferromagnetic state that was calculated, at 0 K. Heat that the spins carry is left out, and so is their scattering of phonons. That scattering would lower the lattice's part, above all where the spins are disordered. In our test at 300 K, MnF₂, MnO and MnTe, and NiO and Fe₂O₃ with a U, came out at 0.7 to 1.4 times their measured conductivities, but Cr₂O₃ at 3.4 times.", "The strongest bonds set the cubic forces' share, which says little of a loosely held atom.", "The carriers' medians are weighted by the heat that each mode carries, and that of the free path needn't be the product of the other two. These medians follow whichever modes still carry the heat, so more scattering can raise them.", "The carriers' speed along a direction is only its part that way, and the figures that name no direction are of the mean.", "Branches are counted from the lowest at each wavevector.", "The phonons' mesh has 126 wavevectors, and a listed mode's share of the heat is that of all its equivalent wavevectors together. The modes nearest Γ also stand for the longer waves that the mesh misses, so their shares, and those of the lowest frequencies, depend on the mesh.", "Tunnelling between branches is in the conductivity, and is left out of the shares of the heat and of the medians.", "Hydrogen's zero-point motion is large, and its effect on the force constants is left out. In our test, r²SCAN gave LiH 1.5 times its measured conductivity, and NaH 3 times a pressed pellet's.", "An element's sites are numbered in the order in which the structure lists them.", "The heat capacity and the diffusivity too are the vibrations' alone.", "Wavevectors q are in the reciprocal axes of the conventional cell.", "The remaining notes are on the crystal's structure and ground state.", "In our tests on oxides of divalent Mn or Ni, the gap in r²SCAN with a U was mostly too narrow, by up to 1.8 eV.", "r²SCAN+U+rVV10 can choose the wrong magnetic order, or give one to a crystal that really has none."], "structure": {"cell": {"a": 9.88, "b": 12.878, "c": 4.61, "beta": 104.67}, "sites": [["Ni", "2a", 0, 0, 0], ["Ni", "4g", 0, 0.3871, 0], ["H", "8j", 0.0365, 0.2162, 0.2765], ["H", "8j", 0.1248, 0.0824, 0.6389], ["H", "8j", 0.1287, 0.3018, 0.4839], ["H", "8j", 0.1887, 0.1298, 0.9592], ["P", "4i", 0.3141, 0, 0.3841], ["O", "4i", 0.1557, 0, 0.3818], ["O", "4i", 0.3967, 0, 0.7154], ["O", "8j", 0.0985, 0.1166, 0.8102], ["O", "8j", 0.1031, 0.2727, 0.2798], ["O", "8j", 0.1572, 0.3995, 0.7724]], "relaxed_in": "r²SCAN+U+rVV10 (U = 2.4 eV on Ni)", "starting_structure": "a measured one from the Crystallography Open Database"}, "values": {"conductivity_W_per_m_K": 5.3, "conductivity_by_axis_W_per_m_K": {"a": 5.3, "b": 2.3, "c": 8.0}, "principal_conductivities_W_per_m_K": [2.3, 5.2, 8.4], "isotopically_pure_conductivity_W_per_m_K": 5.3, "conductivity_in_100_nm_grains_W_per_m_K": 4.1, "conductivity_by_axis_within_one_100_nm_grain_W_per_m_K": {"a": 3.9, "b": 1.8, "c": 6.3}, "frequency_below_which_heat_is_carried_in_100_nm_grains_cm-1": {"50%": 85, "90%": 185}, "percent_of_heat_by_the_lowest_three_branches_in_100_nm_grains": 59, "lattice_thermal_diffusivity_mm2_per_s": 2.0, "isochoric_heat_capacity_MJ_per_m3_K": 2.69, "heat_carriers": {"median_free_path_nm": 22, "median_speed_km_per_s": 3.2, "median_lifetime_ps": 6.5, "percent_of_heat_capacity_that_carries_half_the_heat": 1.1}, "heat_carriers_along_the_best_direction": {"median_speed_km_per_s": 2.9, "median_lifetime_ps": 5.7, "percent_of_heat_capacity_that_carries_half_the_heat": 0.94}, "heat_carriers_along_the_worst_direction": {"median_speed_km_per_s": 1.8, "median_lifetime_ps": 13, "percent_of_heat_capacity_that_carries_half_the_heat": 0.29}, "frequency_below_which_heat_is_carried_cm-1": {"50%": 78, "90%": 160}, "percent_of_heat_by_frequency_cm-1": {"0 to 50": 21, "50 to 75": 22, "75 to 100": 25, "100 to 125": 9, "125 to 150": 10, "150 to 175": 3, "175 to 200": 2, "200 to 225": 1, "225 to 250": 2, "over 250": 4}, "percent_of_heat_by_branch": {"1": 19, "2": 27, "3": 18, "4": 14, "5": 6, "6": 2, "7 to 111": 14}, "modes_that_carry_the_most_heat": [{"branch": 4, "at": "q = (1/3, 0, 0)", "equivalent_wavevectors": 2, "frequency_cm-1": 76, "speed_km_per_s": 6.3, "lifetime_ps": 12, "percent_of_heat": 4.7}, {"branch": 3, "at": "q = (0, 0, 1/7)", "equivalent_wavevectors": 2, "frequency_cm-1": 72, "speed_km_per_s": 6.4, "lifetime_ps": 12, "percent_of_heat": 4.4}, {"branch": 2, "at": "q = (1/3, 0, −1/7)", "equivalent_wavevectors": 2, "frequency_cm-1": 46, "speed_km_per_s": 3.7, "lifetime_ps": 27, "percent_of_heat": 3.5}, {"branch": 3, "at": "q = (0, 1/3, 1/7)", "equivalent_wavevectors": 4, "frequency_cm-1": 78, "speed_km_per_s": 5.5, "lifetime_ps": 7.2, "percent_of_heat": 3.2}, {"branch": 2, "at": "q = (1/3, 1/3, −1/7)", "equivalent_wavevectors": 4, "frequency_cm-1": 53, "speed_km_per_s": 3.6, "lifetime_ps": 14, "percent_of_heat": 2.7}, {"branch": 3, "at": "q = (0, 1/3, 0)", "equivalent_wavevectors": 2, "frequency_cm-1": 40, "speed_km_per_s": 4.3, "lifetime_ps": 20, "percent_of_heat": 2.5}, {"branch": 4, "at": "q = (1/3, 1/3, 0)", "equivalent_wavevectors": 4, "frequency_cm-1": 83, "speed_km_per_s": 5.0, "lifetime_ps": 5.8, "percent_of_heat": 2.3}, {"branch": 2, "at": "q = (0, 1/3, 1/7)", "equivalent_wavevectors": 4, "frequency_cm-1": 51, "speed_km_per_s": 3.8, "lifetime_ps": 10, "percent_of_heat": 2.2}], "heat_capacity_weighted_anharmonic_linewidth_percent_of_frequency": 2.0, "cubic_forces_at_classical_thermal_displacements_percent_of_harmonic": 16, "four_phonon_percent_of_heat_carrying_phonons_scattering": 5, "tunnelling_percent_of_conductivity": 8}, "ground_state": {"method": "r²SCAN+U+rVV10", "program": "dft", "energy_above_hull_meV_per_atom": 0, "magnetic_order": "antiferromagnetic"}, "notes_on_the_results": {"notes": ["The isotopes' scattering is by Tamura's formula, with each atom's density of modes from our own sum over 9,009 wavevectors, in place of phono3py's widths.", "The four-phonon rates are our own sum of the golden rule. Beside the quartic constants, their amplitude has the cubic ones in second order, which cancel much of the quartic term where stiff bonds swing.", "Resonances, which the three-phonon rates already count, are subtracted from the four-phonon ones, and a rate that then falls below zero is set to zero.", "The direction of the lowest principal value lies along b.", "The conductivity along a and b may not be converged, since the mesh of phonons has no more wavevectors along a and b than the coarser one that checks it.", "The conductivity would be 5% higher without four-phonon scattering, and 1% lower in the relaxation-time approximation.", "Our own correction for the longest sound waves, which phono3py's mesh samples poorly, gives 18% of the conductivity.", "The grains' walls are taken to scatter every phonon. The conductivity in grains includes 0.42 W/(m K) of tunnelling, which was calculated again with the walls' scattering added to the modes' widths. The values by axis within one grain include tunnelling.", "Tunnelling isn't calculated again for the mean values without four-phonon scattering and with one isotope of each element, but is held at 0.42 W/(m K).", "By the fitted force constants, the lowest optical mode at Γ is 87 cm⁻¹, with 68% of its kinetic energy on O (28% on O4 and 13% on O3), 13% on P and 12% on Ni (12% on Ni2); and the lowest mode of the waves that double the cell, at q = (1/2, 1/2, 0), is 55 cm⁻¹, with 49% of its kinetic energy on O (16% on O4 and 15% on O5), 34% on Ni (34% on Ni2) and 14% on P. A mode can be low because its atoms are heavy, so these shares needn't show which atom is held most loosely.", "A separate calculation of its harmonic spectrum, by frozen waves, found no imaginary mode at its own wavevectors."]}, "run_times": {"this_property": ["Drawing of randomly displaced supercells: 10 s on 4 vCPUs (AMD EPYC).", "r²SCAN+U+rVV10 single point, 40 runs (spin-polarised): from 18 s (222 atoms, 1 k-point) to 2.2 min (370 atoms, 4 k-points) on 16 vCPUs (AMD EPYC), summing to 38 min.", "PBEsol+U single point (74 atoms, 18 k-points, spin-polarised): 11 s on 16 vCPUs (AMD EPYC).", "PBEsol+U relaxation, 2 runs (74 atoms, spin-polarised): 23 s (18 k-points, 9 steps) and 31 s (84 k-points, 2 steps) on 16 vCPUs (AMD EPYC).", "PBEsol+U single point with band energies, 2 runs (74 atoms, 84 k-points, spin-polarised): 42 s (bands at 30 k-points) and 78 s (bands at 61 k-points) on 16 vCPUs (AMD EPYC).", "PBEsol+U DFPT permittivity and Born charges with their ground state (74 atoms, 18 k-points, further k-points of its own for the field's response, spin-polarised): 73 s on 16 vCPUs (AMD EPYC).", "phono3py and our own script, phonon Boltzmann transport with three-phonon scattering and randomly sampled four-phonon processes, after a fit of force constants to given forces (37 atoms, 126 three-phonon q-points): 39 min on 16 vCPUs (AMD EPYC).", "Together these used 22 vCPU-hours."]}}